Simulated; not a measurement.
{"formula": "SrPb5Br12", "space_group": "C2/m", "property": "refractive index and optical absorption", "method": {"name": "r²SCAN with spin–orbit coupling, by independent particles, with the shift that would give HSE06's gap without the coupling, and without excitons, local fields or phonons", "program": "dft", "known_error": "In our tests it missed 15 measured gaps of compounds of Tl, Pb or Bi by 0.4 eV on average, mostly too low, and eight refractive indices were 4% too high."}, "notes": ["Each transition is smeared by 0.1 eV, which limits how well an onset is placed.", "Local fields would lower the index and the absorption most for light polarised perpendicular to its layers. In our tests on four layered semiconductors, that index less the one within the layers was 0.2 to 0.6 too high, so a large birefringence may be half the real one, and a small one many times too small or of the wrong sign.", "In our tests on five halides of Tl or Pb, HSE06's gap with the coupling was 0.4 to 1.0 eV narrower than the measured one.", "The remaining notes are on the crystal's structure and ground state.", "Without spin–orbit coupling, the gap in r²SCAN+rVV10 of a halide of Tl or Pb is typically about 10% too narrow.", "With spin–orbit coupling a gap in r²SCAN+rVV10 is usually too narrow, so it needn't be nearer the real one than the gap without."], "structure": {"cell": {"a": 7.703, "b": 13.342, "c": 12.635, "beta": 101.73}, "sites": [["Sr", "2a", 0, 0, 0], ["Pb", "2d", 0, 0.5, 0.5], ["Pb", "4g", 0, 0.3333, 0], ["Pb", "4h", 0, 0.1669, 0.5], ["Br", "4i", 0.1224, 0, 0.3672], ["Br", "4i", 0.2902, 0, 0.8686], ["Br", "8j", 0.2108, 0.1671, 0.1314], ["Br", "8j", 0.1225, 0.3333, 0.3675]], "relaxed_in": "r²SCAN+rVV10", "starting_structure": "a calculated one from the Alexandria database"}, "values": {"refractive_index_at_long_wavelengths": 2.17, "electronic_permittivity": 4.69, "refractive_index_at_589_nm": 2.3, "refractive_index_at_589_nm_by_polarisation": {"perpendicular to the ab plane": 2.21, "along b": 2.34, "along a": 2.34}, "birefringence_at_long_wavelengths": 0.103, "birefringence_at_589_nm": 0.126, "abbe_number": 11, "onset_of_direct_absorption_at_1_per_μm_eV": 3.02, "onset_above_band_gap_eV": 0.18, "onset_of_direct_absorption_at_10_per_μm_eV": 3.62, "direct_absorption_at_589_nm_per_μm": 0, "efficiency_of_an_ideal_solar_cell_0.5_μm_thick_by_direct_absorption_percent": 4.4}, "ground_state": {"method": "r²SCAN+rVV10", "program": "dft", "energy_above_hull_meV_per_atom": 42, "magnetic_order": "none"}, "notes_on_the_results": {"notes": ["Every transition is moved up by 0.44 eV, which without the coupling would make the least direct gap 3.41 eV, as in HSE06. The coupling narrows r²SCAN's least direct gap by 0.57 eV, to 2.40 eV, which the shift makes 2.84 eV. It narrows r²SCAN's band gap by 0.56 eV, and the same change turns the 3.40 eV in HSE06 into 2.84 eV. The calculated cell is nearly 3 copies of a smaller one, whose bands it folds together, so the least direct gap here may be an indirect gap of that smaller cell.", "Some polarisation reaches 1 per μm at 3.00 eV, and at 3.16 eV all of them do, a spread of 0.16 eV. The first polarisation lies along a and the last perpendicular to the ab plane, 90° apart.", "Up to 10 eV, the mean ε₂, smoothed by 0.1 eV, has peaks of 6.3 at 5.1 eV and 7.3 at 6.4 eV.", "Sunlight (AM1.5G) offers 2.8 mA/cm² above the band gap of 2.84 eV, of which a film 500 nm thick on a mirror, with no reflection at its front, absorbs 1.9. With only the radiative loss of a perfect absorber with that gap, a film's efficiency would be 4.4%.", "Without the coupling, by the same functional and shift, absorption would reach 1 per μm at 3.96 eV, which is 0.56 eV above its band gap of 3.40 eV; the spread between polarisations would be 0.55 eV; the index at 589 nm would be 2.20; the Abbe number would be 16.4; a film's efficiency would be 0.5%."]}, "run_times": {"this_property": ["r²SCAN single point (18 atoms, 18 k-points): 19 s on 4 vCPUs (Intel Xeon).", "r²SCAN single point (18 atoms, 63 k-points): 9 s on 16 vCPUs (Intel Xeon).", "r²SCAN single point with band energies, 2 runs (18 atoms, 18 k-points): 11 s (bands at 24 k-points) and 14 s (bands at 62 k-points) on 16 vCPUs (Intel Xeon).", "HSE06 single point with band energies (18 atoms, 18 k-points, bands at 6 k-points): 40 s on 32 vCPUs (Intel Xeon).", "r²SCAN+SOC single point with band energies (18 atoms, 18 k-points, with a search for the band edges over many further k-points): 30 s on 16 vCPUs (Intel Xeon).", "r²SCAN+SOC single point with independent-particle optics (18 atoms, 45 k-points, 360-point k-mesh for the optics, 390 bands): 17 min on 16 vCPUs (Intel Xeon).", "r²SCAN single point with independent-particle optics (18 atoms, 45 k-points, 360-point k-mesh for the optics, 195 bands): 4.7 min on 16 vCPUs (Intel Xeon).", "r²SCAN single point with independent-particle optics (18 atoms, 30 k-points, 195 bands, k·p interpolation between the k-points): 3.5 min on 4 vCPUs (Intel Xeon).", "Together these used 6.8 vCPU-hours."]}}